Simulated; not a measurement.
{"formula": "Ag6Au2Ga", "space_group": "C2/m", "property": "Bader charges", "method": {"name": "r²SCAN, with Bader's analysis of the density", "program": "our DFT code", "known_error": "In our tests on over 100 crystals, our DFT code's and VASP's mean charges of an element differed by 0.01 e in the median, and by about 0.3 e at most, in perchlorates, where our DFT code's match a calculation with all the electrons."}, "notes": ["Sites are numbered by element in the order of the structure's list, and are given only where an element's atoms differ by 0.05 e or more.", "A Bader charge is not an oxidation state: in a salt it's usually smaller, and in an alloy it also counts how the atoms share the space.", "Our own script averages the atoms' charges, and gives any maximum of the density on a bond between two like atoms of a non-metal or metalloid to those atoms.", "Electrons between the atoms, as in an electride, count as an atom's unless the density has a maximum there.", "The values leave out spin–orbit coupling."], "values": {"mean_charges_e": {"Ag": 0.05, "Au": -0.43, "Ga": 0.53}, "charges_of_unlike_sites_e": {"Ag1": -0.02, "Ag2": 0.09}, "mean_basin_volumes_Å3": {"Ag": 17.1, "Au": 20.1, "Ga": 13.5}}, "structure": {"cell": {"a": 7.403, "b": 14.309, "c": 2.991, "beta": 99.93}, "sites": [["Ag", "4i", 0.3317, 0, 0.1761], ["Ag", "8j", 0.1615, 0.3303, 0.3175], ["Au", "4g", 0, 0.1528, 0], ["Ga", "2c", 0, 0, 0.5]], "relaxed_in": "r²SCAN", "starting_structure": "a calculated one from the Alexandria database"}, "ground_state": {"method": "r²SCAN", "program": "our DFT code", "energy_above_hull_meV_per_atom": 61, "magnetic_order": "none"}, "run_times": {"this_property": ["Our DFT code, r²SCAN single point with Bader charges (9 atoms, 648 k-points): 19 s on 16 vCPUs (AMD EPYC)."]}}